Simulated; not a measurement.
{"formula": "AlV3O9", "space_group": "C2/c", "property": "Seebeck coefficient against doping and temperature", "of": {"carriers": "electrons"}, "method": {"name": "Boltzmann equation at a constant relaxation time, on r²SCAN's bands with spin–orbit coupling", "program": "The DFT code and BoltzTraP2 26.3.1", "known_error": "In our only tests with gaps over 1 eV in r²SCAN, on three oxides and TiCoSb, whose gaps reach 2.2 eV, it fell short of all 14 measured coefficients, typically by a third."}, "notes": ["BoltzTraP2 interpolated the bands from 124 k-points that symmetry leaves distinct, and misses further points near the edges by about 3 meV.", "Each mass is that of one parabolic band with as many electrons and the same conductivity or Seebeck coefficient.", "The values without an axis are for grains of all orientations side by side. In so low a symmetry the axes are the conductivity's principal ones, which are found anew at each doping and temperature.", "While one sign of carrier conducts, the coefficient depends on how the relaxation time changes with energy, and not on its length. The second set of values has scattering in proportion to the density of states, which in doped crystals missed measurements by more, nearly always falling short, and sometimes had the wrong sign.", "Doping only moves the Fermi level in the static crystal's bands, which is crude at 10²¹ per cm³. Phonon drag and polarons are left out, and whether the crystal can be so doped or so heated isn't calculated.", "The remaining notes are on the crystal's structure and ground state.", "In our tests on thirteen oxides of pentavalent V, the gap in r²SCAN was from 13% narrower than the measured one to 30% wider, and more often wider."], "caution": "Some of these results are doubtful; see the notes after them.", "structure": {"cell": {"a": 13.834, "b": 6.854, "c": 9.838, "beta": 125.85}, "sites": [["Al", "4c", 0.25, 0.25, 0], ["V", "4e", 0, 0.4858, 0.25], ["V", "8f", 0.1248, 0.1031, 0.1823], ["O", "4a", 0, 0, 0], ["O", "8f", 0.0734, 0.3337, 0.1939], ["O", "8f", 0.1033, 0.3762, 0.9076], ["O", "8f", 0.1693, 0.0355, 0.8476], ["O", "8f", 0.2333, 0.1294, 0.1586]], "relaxed_in": "r²SCAN", "starting_structure": "a calculated one from the Alexandria database"}, "values": {"net_doping_per_cm3": [1e+18, 1e+19, 1e+20, 1e+21], "seebeck_coefficient_microvolt_per_K": {"300 K": [-687, -489, -293, -111], "600 K": [-756, -557, -359, -164], "900 K": [-789, -590, -392, -194]}, "seebeck_coefficient_with_scattering_by_density_of_states_microvolt_per_K": {"300 K": [-625, -427, -232, -61], "600 K": [-715, -517, -320, -133], "900 K": [-765, -567, -369, -177]}, "seebeck_coefficient_by_axis_microvolt_per_K": {"best conducting": {"300 K": [-696, -498, -302, -124], "600 K": [-766, -567, -369, -174], "900 K": [-793, -595, -396, -196]}, "second": {"300 K": [-673, -474, -278, -93], "600 K": [-746, -548, -350, -157], "900 K": [-792, -593, -395, -201]}, "third": {"300 K": [-681, -482, -285, -96], "600 K": [-737, -539, -340, -141], "900 K": [-771, -573, -374, -176]}}, "conductivity_over_relaxation_time_1e18_per_ohm_m_s": {"300 K": [0.0049, 0.049, 0.48, 3.9], "600 K": [0.0031, 0.031, 0.31, 2.7], "900 K": [0.0023, 0.023, 0.23, 2.0]}, "conductivity_over_relaxation_time_by_axis_1e18_per_ohm_m_s": {"best conducting": {"300 K": [0.0079, 0.079, 0.77, 6.6], "600 K": [0.0055, 0.055, 0.54, 4.8], "900 K": [0.0042, 0.042, 0.41, 3.8]}, "second": {"300 K": [0.0035, 0.034, 0.33, 2.6], "600 K": [0.002, 0.02, 0.2, 1.6], "900 K": [0.0014, 0.014, 0.14, 1.3]}, "third": {"300 K": [0.0034, 0.034, 0.33, 2.4], "600 K": [0.002, 0.02, 0.19, 1.6], "900 K": [0.0013, 0.013, 0.13, 1.1]}}, "fermi_level_above_the_conduction_band_bottom_eV": {"300 K": [-0.15, -0.09, -0.02, 0.05], "600 K": [-0.36, -0.24, -0.12, 0.02], "900 K": [-0.58, -0.4, -0.22, -0.03]}, "conductivity_mass_in_electron_masses": {"300 K": [5.7, 5.8, 5.9, 7.3], "600 K": [9.0, 9.0, 9.1, 11], "900 K": [12, 12, 12, 14]}, "seebeck_mass_in_electron_masses": {"300 K": [4.5, 4.5, 4.5, 4.1], "600 K": [3.8, 3.8, 3.8, 3.5], "900 K": [3.3, 3.3, 3.3, 3.0]}, "highest_power_factor_over_relaxation_time_1e10_W_per_m_K2_s": {"300 K": 5.8, "600 K": 7.4, "900 K": 7.6}, "doping_at_that_power_factor_per_cm3": {"300 K": 4e+20, "600 K": 7e+20, "900 K": 1e+21}, "seebeck_coefficient_at_that_power_factor_microvolt_per_K": {"300 K": -174, "600 K": -190, "900 K": -194}, "gap_of_these_bands_eV": 2.74}, "ground_state": {"method": "r²SCAN", "program": "dft", "energy_above_hull_meV_per_atom": 7, "magnetic_order": "none"}, "notes_on_the_results": {"notes": ["The electrons are so heavy that they may hop rather than move in bands, which the calculation assumes.", "The bands have a gap of 2.74 eV, against a gap of 2.74 eV without spin–orbit coupling.", "Within 0.3 eV of their bottom, the conduction bands have minima at the zone-boundary point k = (1, 0, 0) (one valley) and at Γ (one valley, 0.29 eV higher). Here k is in the reciprocal axes of the conventional cell. Valleys with a barrier of under 15 meV between them count as one.", "The highest power factor is sought among the dopings of 10¹⁷ to 10²¹ per cm³ that give the coefficient the carriers' own sign, and leave the Fermi level within 0.5 eV of the gap. At 900 K it is still rising at one of those limits."]}, "run_times": {"this_property": ["r²SCAN+SOC single point with band energies, 2 runs (26 atoms, 30 k-points): 27 s (bands at 35 k-points) and 79 s (bands at 125 k-points) on 16 vCPUs (AMD EPYC).", "BoltzTraP2, band interpolation and Boltzmann transport (26 atoms, 23 bands, 124 irreducible k-points): 6 s on 4 vCPUs (AMD EPYC).", "BoltzTraP2, band interpolation and search for valleys (26 atoms, 23 bands, 124 irreducible k-points): 3 s on 4 vCPUs (AMD EPYC).", "Together these used 29 vCPU-minutes."]}}